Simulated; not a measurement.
{"formula": "CsBa2NpO5", "space_group": "Immm", "property": "effective masses", "method": {"name": "r²SCAN without spin–orbit coupling or phonons, as the bare bands' conductivity masses, averaged over each edge's carriers at 300 K", "program": "The DFT code and BoltzTraP2 26.3.1"}, "notes": ["A carrier's mass is the harmonic mean over directions.", "The distance to the next band is the least at one k-point, among the states within 0.1 eV of the edge.", "The masses are averaged over magnetic domains.", "The moments are held in their order, which a real crystal may have lost at 300 K. Another order, even of nearly the same energy, can halve or double a heavy mass.", "Values are capped at 50 mₑ. A heavier mass is only rough, and the interpolation's noise can make it far too light.", "The magnetic cell is 4 times as large as the crystal's primitive cell. That folds the bands, so the next band can be the same one, brought from another wavevector.", "In reality an actinide's 5f bands are much changed by spin–orbit coupling and by correlation, which are left out, so the figures for any edge that is made of them are only a rough guide.", "The remaining notes are on the crystal's structure and ground state.", "A partly filled 5f shell has several states in r²SCAN, and a calculation can end in one that is up to 0.1 eV per atom above the lowest, with another gap and another ranking of the magnetic orders.", "The ground state's moments on neptunium are the spins alone, without the orbital moments that spin–orbit coupling brings. The real moments on neptunium, and their order, may be quite different, or they may vanish.", "r²SCAN puts the filled 5f levels of neptunium too high and the empty ones too low, so the real gap may be much wider than r²SCAN's, as it was by 1.5 to 2 eV in our tests of three dioxides.", "With spin–orbit coupling a gap in r²SCAN is usually too narrow, so it needn't be nearer the real one than the gap without.", "r²SCAN can choose the wrong magnetic order, or give one to a crystal that really has none."], "caution": "Some of these results are doubtful; see the notes after them.", "structure": {"cell": {"a": 4.461, "b": 6.688, "c": 12.157}, "sites": [["Cs", "2a", 0, 0, 0], ["Ba", "4j", 0.5, 0, 0.2753], ["Np", "2c", 0.5, 0.5, 0], ["O", "2d", 0.5, 0, 0.5], ["O", "8l", 0, 0.21, 0.3689]], "relaxed_in": "r²SCAN", "starting_structure": "a calculated one from the Alexandria database"}, "values": {"electron_mass_mₑ": "over 50", "electron_masses_by_direction_mₑ": {"along b": "over 50", "along a": "over 50", "along c": "over 50"}, "electron_density_of_states_mass_mₑ": 22, "effective_density_of_conduction_states_at_300_K_per_cm3": 2.6e+21, "distance_to_the_next_conduction_band_of_its_spin_eV": 0.0, "hole_mass_mₑ": 45, "hole_masses_by_direction_mₑ": {"along b": 16, "along a": "over 50", "along c": "over 50"}, "hole_density_of_states_mass_mₑ": 12, "effective_density_of_valence_states_at_300_K_per_cm3": 1e+21, "distance_to_the_next_valence_band_of_its_spin_eV": 0.27}, "ground_state": {"method": "r²SCAN", "program": "dft", "energy_above_hull_meV_per_atom": 0, "magnetic_order": "antiferromagnetic"}, "notes_on_the_results": {"notes": ["Electrons: 150 mₑ along b, 160 along a and 200 along c, with a harmonic mean of 170. Their density-of-states mass, with all bands and valleys, is 22.1 mₑ. At the edge's own wavevector, the next band of its spin lies 0.05 eV higher. Among the states within 0.1 eV of the edge, that vertical distance falls to zero.", "Holes: 16.0 mₑ along b, 280 along a and 770 along c, with a harmonic mean of 44.6. Their density-of-states mass, with all bands and valleys, is 11.8 mₑ. At the edge's own wavevector, the next band of its spin lies 0.29 eV lower. Among the states within 0.1 eV of the edge, that vertical distance falls to about 0.27 eV.", "The gap of these bands, 1.10 eV, is well under HSE06's, 3.02, so their edges may be other states than the real ones, or have other shapes.", "The interpolation failed our checks on a uniform k-mesh of 72 points, so these masses are from one of 240, with any finer points near the band edges.", "The remaining notes are on the crystal's structure and ground state.", "The ground state's band edges weren't searched for again with spin–orbit coupling, so its gap with that may be too wide."], "on_the_method": {"known_error": "We have no test on magnets or on bands as narrow as its electrons' and holes', whose masses depend strongly on the functional, and whose real carriers often hop as small polarons."}}, "run_times": {"this_property": ["r²SCAN single point with band energies, 8 runs (36 atoms, 72 k-points, spin-polarised): from 56 s (bands at 23 k-points) to 9.4 min (bands at 320 k-points) on 16 vCPUs, summing to 37 min.", "BoltzTraP2, band interpolation and Boltzmann transport, 2 runs (36 atoms, 20 bands): 4 s (84 irreducible k-points) and 4 s (260 irreducible k-points) on 4 vCPUs (Intel Xeon).", "Together these used 9.9 vCPU-hours."]}}